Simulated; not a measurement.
{"fragment": "N2H4", "formula": "H4N2", "covered_by": "hfac*, 3 in the cell, or 1.7 a nm²", "abbreviations": {"hfac": "hexafluoroacetylacetonate, C5HO2F6"}, "face": "Rh(211)", "about": "Part of a network of reactions for the thermal atomic layer deposition of Rh on itself. The slab was cut from the crystal at rev-vdW-DF2's lattice (a = 3.811 Å), and is 8.4 Å thick, with its lowest 50% of atoms held. It has (111) terraces three atoms wide, between (100) steps. In rev-vdW-DF2's tests of this slab with Cl, CO and an adatom, a finer k-mesh than the energies' moved an energy of adsorption by up to 0.02 eV (1.3%), a wider cell (where the site was the same) by 0.006 eV (0.4%), and more held layers by 0.03 eV (1.7%), where the percentages are of those energies' mean size. The clean slab has no moment in rev-vdW-DF2, but r²SCAN+rVV10 has a magnetic state that is 2 meV an atom lower, which isn't used.", "method": "Plane-wave PAW DFT in our DFT code. rev-vdW-DF2 made the structures and vibrations, from starts that learned potentials proposed, and r²SCAN+rVV10, optB88-vdW and RPBE are single points on those structures. optB88-vdW is close kin to rev-vdW-DF2, so their agreement shows little. RPBE has no dispersion, so it binds large fragments too weakly, to the slab and to each other. A star marks what is adsorbed. Energies are electronic, with no zero-point energy unless they say so. PET-MAD ran with D3 dispersion. The slab is Rh120, with its lowest 60 atoms held, in a cell of 1.78 nm² by 27.5 Å, with a dipole correction. Its k-mesh is 2×2 shifted for structures and 2×2 shifted for energies, which are extrapolated from a Gaussian smearing of 0.2 eV. Each energy had a search for lower electronic states. rev-vdW-DF2's also tested for a magnet, and the other methods have spin only where it found one. In a bond or a structure the slab's atoms are marked (s) and the layer's (l), and z is from the slab's highest atom under the layer alone. Atoms count as bonded within 1.22 times the sum of their covalent radii plus 0.1 Å, and hollows of different stacking aren't told apart. Wavenumbers are with the slab held still, so by the reduced mass the stretch of a bond to one of its atoms is too low, by up to about half where that atom is much the lighter. The layer is held still too, so the stretch of a heavy atom's bond to one of its light atoms can be several times too low. The layer's copies are spectators, and whatever the equation names is added to them. Every structure has that same count, which stay whole on the slab but are arranged anew, and its energy is taken against the layer alone, as its own search arranged it, which needn't be the lowest way. What is added can squeeze the spectators into the rest of a small cell, which can cost more than on a wide face at this coverage. Only a metal atom that is added, bare or in a complex, may bond to spectators, and not if one of its ligands is their like. Any other bond to one counts as another species, and so as another step. Whether such a layer would form, or last at a process's temperature, isn't tested here.", "the_layer_alone_in_rev-vdW-DF2": {"copies_by_their_bonds": {"C to 1 Rh (×2); O to 1 Rh (×2)": 3}}, "known_errors": ["Against 9 binding energies of H, O and small molecules on Ru, Rh and Ir, derived from measurements, the mean absolute error was 0.33 eV (29% of the mean size) in rev-vdW-DF2, 0.49 (43%) in r²SCAN+rVV10, 0.33 (29%) in optB88-vdW and 0.29 (25%) in RPBE. In rev-vdW-DF2, all of them were too strong. RPBE's error is mostly that of NH₃ and two alkanes, which it binds too weakly or not at all. In rev-vdW-DF2, 7 differences between them of over 0.2 eV (0.61 on average) were 25% off, and 100% had the right sign. So rev-vdW-DF2 missed our pass mark (0.2 eV and 25%, with differences under 50% off and 85% right in sign). Trends between faces are barely tested. No measured case had a halogen, a precursor or a large ligand, or was on Mo or a compound.", "That check is of clean faces. Among spectators only two values were checked, water's binding among O on Ru and CO's barrier to burning among O on Rh (with 0.44 of a layer, against the measured 0.5), and the mean absolute error was 0.18 eV (20% of the mean size) in rev-vdW-DF2, 0.33 (37%) in r²SCAN+rVV10, 0.18 (21%) in optB88-vdW and 0.27 (30%) in RPBE. These are too few for a pass.", "A lower arrangement may exist. A fragment that is no step's reactant has seldom had such a start.", "Of 161 random states and tops on covered faces, a search twice as long from another seed found one lower by over 0.1 eV for 29 (18%), by 1.12 eV at most, and only a higher one for 25. It found one for 1 of the 2 that had none.", "In 14 random cases with no spin in the narrower cells, VASP's r²SCAN+rVV10 gave the saddles' heights over their two ends within 0.008 eV of this program's on average (1.0% of their mean size), and 0.04 eV at worst."], "search": "The learned potential PET-MAD relaxed 66 starts, and then 32 changes to the lowest. Some were set aside, as it bonded to a spectator (1 start). Another learned potential relaxed the lowest again. DFT relaxed 4 of the proposed structures.", "reaction": "N2H4(g) → N2H4*", "its_energy_eV": {"covered": {"rev-vdW-DF2": -2.39, "r²SCAN+rVV10": -2.64, "optB88-vdW": -2.41, "RPBE": -0.97, "range": "1.67 eV, 79% of their mean size (0.25 eV without RPBE)", "signs": "agree"}, "clean": {"rev-vdW-DF2": -1.78, "r²SCAN+rVV10": -1.97, "optB88-vdW": -1.76, "RPBE": -0.93}}, "rise_from_the_clean_face_eV": {"rev-vdW-DF2": -0.61, "r²SCAN+rVV10": -0.67, "optB88-vdW": -0.66, "RPBE": -0.04, "range": "0.63 eV, 127% of their mean size (0.06 eV without RPBE)", "signs": "agree"}, "in_rev-vdW-DF2": {"bonded": "N to 1 Rh (×2)", "bonded_on_the_clean_face": "N to 1 Rh (×2)", "bonds_to_the_slab_Å": {"N1–Rh(s)": [2.14], "N4–Rh(s)": [2.13]}, "own_bonds_Å": {"N1–H2": 1.06, "N1–H3": 1.03, "N1–N4": 1.46, "N4–H5": 1.03, "N4–H6": 1.03}, "bader_charge_e": 0.39, "bader_charges_e": {"N1": -0.68, "H2": 0.49, "H3": 0.41, "N4": -0.66, "H5": 0.43, "H6": 0.41}, "work_function_eV": {"the_layer_alone": 5.8, "with_it": 5.42}, "wavenumbers_cm-1": "106 182 224 350 415 581 669 912 1081 1174 1190 1375 1568 1620 2815 3294 3346 3403", "to_the_nearest_spectators_Å": ["H2–O(l) 1.75", "H5–F(l) 2.21", "N4–O(l) 3.58"], "structure_Å": "N1 0.00 0.00 1.73; H2 1.01 0.24 1.52; H3 -0.28 0.49 2.59; N4 -0.08 -1.45 1.89; H5 0.81 -1.82 2.26; H6 -0.84 -1.69 2.53; Rh(s) -1.07 0.52 -0.05; Rh(s) -0.54 -2.11 -0.08; O(l) 2.70 0.54 1.16; F(l) 2.87 -2.61 2.37; O(l) -0.35 -5.02 1.99"}, "notes": ["Some of the clean face's values are from a cell of another width."], "run_times": ["a search for a fragment's layers with the learned potential PET-MAD (218 atoms): 7,872 s on 16 vCPUs (AMD EPYC).", "anneals by molecular dynamics, and relaxations with a learned potential, and not DFT (162 atoms): 142 s on one shared H100.", "relaxations with a learned potential, and not DFT, 2 runs (162 to 168 atoms): 3 s each on one shared H100.", "rev-vdW-DF2 relaxation of a slab in our DFT code, 9 runs (162 to 168 atoms): 321 to 929 s each on 16 vCPUs (AMD EPYC, Intel Xeon).", "rev-vdW-DF2 single point on a slab in our DFT code, with a search for lower electronic states, 3 runs (162 to 168 atoms): 86 to 798 s each on 16 vCPUs (AMD EPYC, Intel Xeon).", "a search for a fragment's poses with the learned potential PET-MAD (126 atoms): 381 s on 16 vCPUs (AMD EPYC).", "a search for a fragment's poses among spectators with the learned potential PET-MAD (168 atoms): 1,338 s on 16 vCPUs (Intel Xeon).", "r²SCAN+rVV10 single point on a slab in our DFT code, with a search for lower electronic states, 2 runs (162 to 168 atoms): 450 to 538 s each on 16 vCPUs (AMD EPYC).", "optB88-vdW single point on a slab in our DFT code, with a search for lower electronic states, 2 runs (162 to 168 atoms): 151 to 169 s each on 16 vCPUs (AMD EPYC, Intel Xeon).", "RPBE single point on a slab in our DFT code, with a search for lower electronic states, 2 runs (162 to 168 atoms): 92 to 129 s each on 16 vCPUs (AMD EPYC, Intel Xeon).", "rev-vdW-DF2 force constants of an adsorbate by finite differences in our DFT code (168 atoms): 2,828 s on 16 vCPUs (Intel Xeon)."]}